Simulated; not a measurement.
{"property": "binding energies and charge levels of a defect pair", "host": "cuprite Cu₂O", "formula": "Cu2O", "space_group": "Pn-3m", "defect": "Zn on a site of Cu next to an interstitial H", "symbol": "Zn_Cu–H_i", "method": "The defects' values and the gaps are calculated by DFT, and not measured. The main ones are the hybrid HSE06's, with r²SCAN's beside them where those were obtained. The program is the DFT code, a plane-wave PAW code, at 420 eV, with one mean-value k-point in each supercell. In every functional the cell is held at r²SCAN's lattice, and the host's sites and the distances between them are r²SCAN's. At each charge r²SCAN relaxed many starts in the small cell (sites, bonds made or broken, spins and random moves), and the best of those in the main cell. HSE06 then relaxed the best few at the charges that might be stable, with further starts where a carrier might settle on one atom. Charged cells have Kumagai and Oba's correction (Phys. Rev. B 89, 195205), by our own code, with the static permittivity. Band edges are the perfect crystal's in the same functional, a hybrid's from a coarse mesh plus r²SCAN's change to a fine one, and they aren't shifted to the measured gap. As a check of the size, r²SCAN's lowest structures were relaxed again in the large cell. There is no spin–orbit coupling, dispersion term or vibrational energy. Each run's spin is collinear and fixed. Open shells with no net spin were tried only on dangling bonds in a covalent crystal, or where some moments had turned over by themselves. Holes on separate anions were mostly tried only with parallel spins, so their net spin is undecided.", "known_error": "Against 60 measured levels of pairs, most of them in Si and none a deep one in an oxide, this method's HSE06 missed by 0.09 eV on average and by at most 0.42, so close levels or spins may be in the wrong order, and 14 of the 60 came out metastable or at or beyond a band's edge. Against 18 measured binding energies HSE06 missed by 0.21 eV on average and by at most 0.74, nearly always binding too strongly. Other functionals' values weren't checked against measurements. Levels in wide-gap oxides and nitrides are probably less sure, since they move with the share of exact exchange. The large cell moved about 95% of r²SCAN's levels and bindings by 0.09 eV or less, though it tends to move a layered host's further. Searching 61 defects again, with three times the random moves, found a lower state in HSE06 for 5 of them, by 0.2 to 0.5 eV, and at 7 of 183 stable charges.", "definitions": "The two parts are nearest neighbours of their kinds of site, and an interstitial lies beside its partner or on an atom beside it. A binding energy is the separate parts' energy less the pair's, so it's positive where they attract. At a fixed charge the parts share it in the cheapest way that their counted states allow, which may leave a hole (h⁺) or an electron (e⁻) to the crystal. At a given Fermi level each has its own stable charge, and electrons come and go at that level. A neutral defect is the lowest of its neutral state and its charged ones with their carriers given to the crystal, at the band's edge or self-trapped. Each charge has the lowest sites, shape and spin that were found for it, so a level may join states on unlike sites. Levels are thermodynamic. Stable charges, structures and unlabelled values are HSE06's. A level at or just beyond an edge is of a localised state, and may lie inside the real gap, above all where HSE06's is too narrow. Another functional's values are for the same charges, from its own valence band, and may lie outside its own gap. They're left out where no such state was obtained in it, or its lowest isn't counted. A state isn't counted if a carrier has over 30% of its weight spread on the far half of the atoms, so shallow, hydrogen-like levels are missing, and such a donor or acceptor shows as charged across the gap. Nor is one in which the host breaks down at an extreme charge, by joining its anions with more holes than the parts bring or by further atoms leaving their sites, though most that have a milder charge's shape do count, as do most pairs with v_O at +2. Such states weren't searched in full. A state's energy is its cell's less the perfect cell's, with its electrons exchanged at the valence band's top and no reservoir for its atoms. Its nearest atoms are in Å from its middle. An atom's moment is the spin in its share of the cell, which can be a neighbour's dangling bond's. A small v is a vacancy.", "notes_with_values_in_HSE06_unless_they_name_another_method": ["Some of these results are doubtful; see the notes after them."], "band_gap_eV": {"HSE06": 2.03, "r2SCAN": 0.79}, "binding_energies": {"at_fixed_charge": [{"reaction": "Zn_Cu(+1) + H_i(+1) → Zn_Cu–H_i(+2)", "binding_eV": {"HSE06": -0.33, "r2SCAN": -0.23}}, {"reaction": "Zn_Cu(+1) + H_i(0) → Zn_Cu–H_i(+1)", "binding_eV": {"HSE06": 0.24, "r2SCAN": 0.39, "r2SCAN_in_the_large_cell": 0.4}}, {"reaction": "Zn_Cu(0) + H_i(0) → Zn_Cu–H_i(0)", "binding_eV": {"HSE06": 1.06, "r2SCAN": 0.88, "r2SCAN_in_the_large_cell": 0.88}}, {"reaction": "Zn_Cu(0) + H_i(-1) → Zn_Cu–H_i(-1)", "binding_eV": {"HSE06": 0.63, "r2SCAN": 0.67, "r2SCAN_in_the_large_cell": 0.7}}], "by_fermi_level_in_HSE06": [{"fermi_level": "the valence band's top", "reaction": "Zn_Cu(+1) + H_i(+1) → Zn_Cu–H_i(+2)", "binding_eV": {"HSE06": -0.33}}, {"fermi_level": "mid-gap", "reaction": "Zn_Cu(+1) + H_i(0) + e⁻ → Zn_Cu–H_i(0)", "binding_eV": {"HSE06": 0.7}}, {"fermi_level": "the conduction band's bottom", "reaction": "Zn_Cu(-1) + H_i(-1) → Zn_Cu–H_i(-1) + e⁻", "binding_eV": {"HSE06": 0.61}}], "between_neutral_defects_in_HSE06": {"binding_eV": {"HSE06": 1.06}, "with_their_carriers_in_the_crystal": []}}, "stable_charges_in_HSE06": [2, 1, 0, -1], "charge_transition_levels": [{"transition": "(+2/+1)", "above_valence_band_eV": {"HSE06": 0.12, "r2SCAN": -0.52}, "below_conduction_band_in_HSE06_eV": 1.91}, {"transition": "(+1/0)", "above_valence_band_eV": {"HSE06": 0.56, "r2SCAN": 0.02, "r2SCAN_in_the_large_cell": 0.02}, "below_conduction_band_in_HSE06_eV": 1.47}, {"transition": "(0/-1)", "above_valence_band_eV": {"HSE06": 1.99, "r2SCAN": 1.05, "r2SCAN_in_the_large_cell": 1.05}, "below_conduction_band_in_HSE06_eV": 0.04}], "parts_alone": {"Zn_Cu": {"stable_charges_in_HSE06": [1, 0, -1], "charge_transition_levels": [{"transition": "(+1/0)", "above_valence_band_eV": {"HSE06": 1.38, "r2SCAN": 0.5, "r2SCAN_in_the_large_cell": 0.51}, "below_conduction_band_in_HSE06_eV": 0.65}, {"transition": "(0/-1)", "above_valence_band_eV": {"HSE06": 2.01, "r2SCAN": 0.98, "r2SCAN_in_the_large_cell": 0.94}, "below_conduction_band_in_HSE06_eV": 0.02}]}, "H_i": {"stable_charges_in_HSE06": [1, 0, -1], "charge_transition_levels": [{"transition": "(+1/0)", "above_valence_band_eV": {"HSE06": 0.7, "r2SCAN": 0.11, "r2SCAN_in_the_large_cell": 0.11}, "below_conduction_band_in_HSE06_eV": 1.33}, {"transition": "(0/-1)", "above_valence_band_eV": {"HSE06": 1.55, "r2SCAN": 0.84, "r2SCAN_in_the_large_cell": 0.87}, "below_conduction_band_in_HSE06_eV": 0.48}]}}, "states": [{"method": "HSE06", "charge": 2, "stable_for_fermi_levels_eV": [0.0, 0.12], "net_spin_μB": 0, "structure": "One Cu lies between the sites, with 2 O at 1.84 to 1.93 Å, 1 H at 2.39 Å and 4 Cu at 2.40 to 2.53 Å. One H lies between the sites, with 1 O at 0.97 Å. One Zn lies 0.57 Å from a 2-fold site of Cu, with 2 O at 1.87 to 1.90 Å and 1 Cu at 2.55 Å. A 2-fold site of Cu is empty, 1.83 Å from the Cu, 0.71 Å from the H and 3.22 Å from the Zn.", "energy_eV": {"HSE06": 3289.611}, "of_which_Kumagai_Oba_correction_eV": 0.707, "nearest_atoms": ["Cu 1.02 0.07 -0.61", "H -1.34 0.30 -0.87", "Zn 1.12 -0.33 2.03", "O -1.81 0.89 -1.47", "O 0.21 -1.10 0.56", "O 2.31 0.98 2.61", "O 2.32 1.06 -1.64", "Cu -2.91 -0.11 -2.64", "Cu 1.43 2.43 -0.63", "Cu -2.91 2.07 -0.49", "Cu 1.44 0.04 -3.00", "Cu 1.24 -2.37 -0.42", "Cu -0.74 1.99 -2.58", "Cu 3.55 0.03 -0.63", "Cu 1.28 -2.18 3.76"], "next_state_found": {"method": "HSE06", "higher_by_eV": {"HSE06": 0.31}, "net_spin_μB": 0, "structure": "One Zn lies 0.74 Å from a 2-fold site of Cu, with 2 O at 1.88 to 1.96 Å, 1 H at 2.36 Å and 2 Cu at 2.46 to 2.47 Å. One H lies between the sites, with 1 O at 0.98 Å. Those two atoms are 2.36 Å apart. Of the host's other atoms, these have drawn apart: O–Cu from 1.84 to 2.42 Å."}}, {"method": "HSE06", "charge": 1, "stable_for_fermi_levels_eV": [0.12, 0.56], "net_spin_μB": 1, "structure": "One Zn lies on a 2-fold site of Cu, with 1 H at 1.83 Å and 2 O at 1.87 to 1.88 Å. One H lies between the sites, with 3 Cu at 1.76 to 1.98 Å and 1 Zn at 1.83 Å. Those two atoms are 1.83 Å apart. Its largest moments, in μB, are 0.26 on Cu, 0.25 on Cu, 0.10 on H and 0.10 on Cu.", "energy_eV": {"HSE06": 3289.736}, "of_which_Kumagai_Oba_correction_eV": 0.186, "nearest_atoms": ["Zn 0.51 -0.57 0.50", "H -0.51 0.57 -0.50", "Cu 0.54 1.64 -1.43", "Cu -1.43 1.65 0.55", "O 1.65 0.39 1.64", "O -0.42 -1.90 -0.43", "Cu -1.52 -0.80 -1.53", "O -0.44 2.90 -0.44"], "next_state_found": {"method": "HSE06", "higher_by_eV": {"HSE06": 0.12}, "net_spin_μB": 1, "structure": "One Zn lies 0.64 Å from a 2-fold site of Cu, with 2 O at 1.92 to 1.97 Å and 2 Cu at 2.44 to 2.57 Å. One H lies between the sites, with 1 O at 0.97 Å. Those two atoms are 2.51 Å apart. Of the host's other atoms, these have drawn together: Cu–Cu from 3.00 to 2.52 Å. Of the host's other atoms, these have drawn apart: O–Cu from 1.84 to 3.01 Å. Its largest moments, in μB, are 0.20 on Cu."}}, {"method": "HSE06", "charge": 0, "stable_for_fermi_levels_eV": [0.56, 1.99], "net_spin_μB": 0, "structure": "One Zn lies 0.37 Å from a 2-fold site of Cu, with 1 H at 1.62 Å and 2 O at 1.90 to 1.93 Å. One H lies between the sites, with 1 Zn at 1.62 Å and 3 Cu at 1.92 to 2.00 Å. Those two atoms are 1.62 Å apart.", "energy_eV": {"HSE06": 3290.292}, "of_which_Kumagai_Oba_correction_eV": 0, "nearest_atoms": ["Zn -0.46 -0.48 -0.46", "H 0.46 0.48 0.46", "O -1.70 0.24 -1.72", "Cu -0.66 1.68 1.45", "Cu 1.45 1.68 -0.67", "O 0.33 -2.05 0.33", "Cu 1.45 -0.95 1.45", "O 0.39 2.86 0.38"], "next_state_found": {"method": "HSE06", "higher_by_eV": {"HSE06": 0.1}, "net_spin_μB": 0, "structure": "One O lies between the sites, with 1 H at 0.97 Å, 1 Zn at 1.94 Å and 2 Cu at 2.00 to 2.16 Å. One Zn lies 0.54 Å from a 2-fold site of Cu, with 2 O at 1.94 to 1.99 Å, 1 H at 2.37 Å and 2 Cu at 2.47 to 2.49 Å. One H lies between the sites, with 1 O at 0.97 Å. A 4-fold site of O is empty, 1.81 Å from the O, 1.47 Å from the Zn and 2.20 Å from the H. Of the host's other atoms, these have drawn together: Cu–Cu from 3.00 to 2.50 Å and Cu–Cu from 3.00 to 2.38 Å."}}, {"method": "HSE06", "charge": -1, "stable_for_fermi_levels_eV": [1.99, 2.03], "net_spin_μB": 1, "structure": "One O lies between the sites, with 3 Cu at 1.84 to 2.23 Å and 1 Zn at 1.90 Å. One Zn lies 0.45 Å from a 2-fold site of Cu, with 2 O at 1.90 to 1.98 Å and 2 Cu at 2.44 to 2.56 Å. One H lies between the sites, with 3 Cu at 1.57 to 1.89 Å. A 4-fold site of O is empty, 1.46 Å from the O, 1.69 Å from the Zn and 2.01 Å from the H. Of the host's other atoms, these have drawn together: Cu–Cu from 3.00 to 2.50 Å. Its largest moments, in μB, are 0.27 on Cu and 0.14 on Zn.", "energy_eV": {"HSE06": 3292.281}, "of_which_Kumagai_Oba_correction_eV": 0.188, "nearest_atoms": ["O 0.91 0.70 -0.79", "Zn 0.91 0.40 1.08", "H -1.89 -0.78 -0.10", "Cu -1.00 0.28 -0.83", "Cu -0.89 -1.25 1.14", "Cu 1.38 -0.95 -1.45", "Cu -3.22 -1.34 -1.32", "O 2.12 1.76 1.88", "Cu -3.18 0.68 0.88", "Cu 1.26 2.83 -1.35", "O -4.36 -0.30 -0.21", "Cu 3.39 0.88 -1.41", "Cu 1.04 -1.37 2.93"], "next_state_found": {"method": "HSE06", "higher_by_eV": {"HSE06": 0.02}, "net_spin_μB": 1, "structure": "One O lies between the sites, with 3 Cu at 1.84 to 2.24 Å and 1 Zn at 1.89 Å. One Zn lies 0.43 Å from a 2-fold site of Cu, with 2 O at 1.89 to 1.98 Å and 2 Cu at 2.44 to 2.55 Å. One H lies between the sites, with 2 Cu at 1.56 to 1.67 Å. A 4-fold site of O is empty, 1.47 Å from the O, 1.68 Å from the Zn and 2.02 Å from the H. Of the host's other atoms, these have drawn together: Cu–Cu from 3.00 to 2.51 Å. Its largest moments, in μB, are 0.28 on Cu and 0.13 on Zn."}}], "search": {"charges_tried": [-2, -1, 0, 1, 2], "r2SCAN_relaxations_in_the_small_cell": 351, "r2SCAN_relaxations_in_the_main_cell": 46, "HSE06_relaxations": 17}, "host_crystal": {"lattice": "relaxed in r²SCAN", "primitive_cell_Å": ["4.2457 0.0000 0.0000", "0.0000 4.2457 0.0000", "0.0000 0.0000 4.2457"], "atoms_Å": ["Cu 0.0000 0.0000 0.0000", "Cu 0.0000 2.1228 2.1228", "Cu 2.1228 2.1228 0.0000", "Cu 2.1228 0.0000 2.1228", "O 1.0614 1.0614 1.0614", "O 3.1842 3.1842 3.1842"], "static_permittivity_in_r2SCAN_xx_yy_zz": [9.2, 9.2, 9.2], "supercells": {"small": {"atoms": 72, "nearest_image_Å": 10.4}, "main": {"atoms": 120, "nearest_image_Å": 12.7, "matrix": [[-2, 1, 2], [2, -2, 1], [2, 1, 2]], "k_point": [0.23, -0.23, 0.25]}, "large": {"atoms": 240, "nearest_image_Å": 15.9}}}, "notes_on_the_results": {"notes_with_values_in_HSE06_unless_they_name_another_method": ["H_i(-1) has more of the host's atoms off their sites than at +1, so its further carriers may be held by the rearranged host as much as by the defect."]}, "run_times": ["search of many r²SCAN relaxations, four at a time, in the small cell, 9 runs (72 to 73 atoms): 1,192 to 3,733 s each on 16 vCPUs (AMD EPYC).", "r²SCAN relaxation, in the main cell, 47 runs: 57 to 435 s each on 8 vCPUs (AMD EPYC, Intel Xeon).", "HSE06 band edges, in the primitive cell (6 atoms): 10 s on 32 vCPUs (AMD EPYC).", "r²SCAN band edges, in the primitive cell, 2 runs (6 atoms): 4 to 7 s each on 32 vCPUs (AMD EPYC).", "HSE06 relaxation, in the main cell, 18 runs: 5 to 22 s each on one H100.", "r²SCAN relaxation, in the large cell, 5 runs: 5 to 13 s each on one H100."]}